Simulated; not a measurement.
{"formula": "Ba2YCu3O7", "space_group": "Pmmm", "property": "the optical frequencies, with the atoms that move in each", "method": {"name": "lattice dynamics at Γ, starting from the crystal as relaxed in RPBE", "program": "our DFT code", "run_in": "RPBE", "as_run": ["Our DFT code calculated the vibrations at Γ by perturbation theory in RPBE, for the relaxed crystal."], "in_general": "The harmonic frequencies at the zone centre of the primitive cell are calculated in the ground state's own method and magnetic order, for a metal or an insulator. They leave out the longitudinal shift, anharmonicity and the rest of the zone, so they can't show that a crystal is stable. Against 15 or more crystals' measurements, r²SCAN's and HSE06's highest frequency was typically 2 or 3% off, more if soft. Our DFT code gives the force constants, or VASP the forces on displaced atoms, from which our own scripts take them. The scripts impose the crystal's symmetry and the acoustic sum rule, and find the modes."}, "notes": ["Our DFT code calculated the vibrations at Γ by perturbation theory in RPBE, for the relaxed crystal."], "caution": "Some of these results are doubtful; see the notes after them.", "structure": {"cell": {"a": 3.856, "b": 3.961, "c": 12.059}, "sites": [["Ba", "2q", 0, 0, 0.3206], ["Y", "1a", 0, 0, 0], ["Cu", "1h", 0.5, 0.5, 0.5], ["Cu", "2t", 0.5, 0.5, 0.1442], ["O", "1d", 0.5, 0, 0.5], ["O", "2r", 0, 0.5, 0.118], ["O", "2s", 0.5, 0, 0.1204], ["O", "2t", 0.5, 0.5, 0.3429]], "relaxed_in": "RPBE", "starting_structure": "a measured one from the Crystallography Open Database"}, "values": {"lowest_optical_vibration_at_Γ_in_cm⁻¹": -43, "highest_vibration_at_Γ_without_the_longitudinal_shift_in_cm⁻¹": 535}, "notes_on_the_results": {"notes": ["Optical vibrations at Γ in cm⁻¹, each with the element that has the largest share of its kinetic energy: 43i (99% O), 52 (86% Ba), 63 (30% Ba), 64 (33% Ba), 69 (88% Ba), 75 (52% Cu), 97 (77% Ba), 117 (66% Cu), 118 (67% Cu), 118 (60% Cu), 120 (38% O), 123 (76% Cu), 133 (51% Cu), 151 (57% Y), 158 (57% Y), 170 (53% Y), 171 (94% O), 180 (78% O), 186 (88% O), 242 (74% O), 259 (98% O), 293 (75% O), 300 (78% O), 312 (100% O), 314 (74% O), 315 (83% O), 318 (81% O), 339 (87% O), 367 (100% O), 424 (94% O), 429 (99% O), 470 (92% O), 475 (92% O), 497 (72% O), 528 (87% O), 535 (88% O).", "The lowest frequency is too near zero to tell whether the crystal would distort, since for such a vibration a real one under 45 cm⁻¹ can't be told from an imaginary one.", "By site, the lowest vibration's kinetic energy is 91% O1.", "With an imaginary vibration, no element's frequency in step with its copies is given, nor the root mean square of all."], "on_the_method": {"caveats": ["The lowest frequency is too near zero to tell whether the crystal would distort, since for such a vibration a real one under 45 cm⁻¹ can't be told from an imaginary one."]}}, "run_times": {"this_calculation": ["Our DFT code, RPBE DFPT Γ-point phonons with their ground state (13 atoms, 480 k-points): 14 min on 16 vCPUs (Intel Xeon)."]}}